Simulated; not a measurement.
{"formula": "Cs8Ga5H15", "space_group": "Fd-3", "property": "lattice thermal conductivity", "of": {"temperature_K": 300}, "method": {"name": "the phonons' Boltzmann equation by relaxation times, with three-phonon and isotope scattering, and wave-like tunnelling between branches, on forces from r²SCAN", "program": "The DFT code and phono3py 4.13, with our own scripts for the force constants", "known_error": "In our tests near 300 K, some in PBEsol, crystals that were too anharmonic for this method or had imaginary modes came out at 0.3 to 4 times the measured value."}, "notes": ["Hydrogen's zero-point motion is large, and its effect on the force constants is left out. An element's sites are numbered in the order in which the structure lists them.", "The remaining notes are on the crystal's structure and ground state.", "The gap in r²SCAN is typically 20 to 30% too narrow, by our tests."], "caution": "Some of these results are doubtful; see the notes after them.", "structure": {"origin_choice": 2, "cell": {"a": 17.268}, "sites": [["Cs", "16c", 0, 0, 0], ["Cs", "48f", 0.4496, 0.125, 0.125], ["Ga", "8a", 0.125, 0.125, 0.125], ["Ga", "32e", 0.2082, 0.2082, 0.2082], ["H", "8b", 0.625, 0.625, 0.625], ["H", "16d", 0.5, 0.5, 0.5], ["H", "96g", 0.0451, 0.0572, 0.3015]], "relaxed_in": "r²SCAN", "starting_structure": "a measured one, of the deuterated compound, from the Crystallography Open Database"}, "values": {"conductivity_W_per_m_K": null}, "ground_state": {"method": "r²SCAN", "program": "dft", "energy_above_hull_meV_per_atom": 0, "magnetic_order": "none"}, "notes_on_the_results": {"notes": ["The conductivity isn't settled, since the fitted force constants give imaginary phonons, among them one of 17i cm⁻¹ at Γ, with 72% of its kinetic energy on Cs (55% on Cs1 and 17% on Cs2) and 21% on H (21% on H3), so the crystal may be unstable at 0 K in this method, though the error from the fit or the k-points can be as large in a soft mode.", "With the imaginary modes simply left out, phono3py gives 2.0 W/(m K) at 300 K, as a mean over directions. That is by relaxation times and tunnelling, and without four-phonon scattering. It may be far off, and counts as no value. In our test in DFT, five real crystals with modes of up to 110i cm⁻¹ came out at 0.3 to 1.9 times their measured conductivities.", "Its harmonic spectrum, by frozen waves, leaves it unsettled whether any mode is imaginary. The lowest came out at 30i cm⁻¹ at Γ."]}, "run_times": {"this_property": ["Drawing of randomly displaced supercells: 3 s on 4 vCPUs (Intel Xeon).", "r²SCAN single point, 30 runs: from 16 s (168 atoms, 2 k-points) to 3.9 min (280 atoms, 2×2×2 k-mesh) on 16 vCPUs (AMD EPYC), summing to 26 min.", "r²SCAN DFPT permittivity and Born charges with their ground state (56 atoms, 2×2×2 k-mesh, further k-points of its own for the field's response): 28 s on 16 vCPUs (AMD EPYC).", "phono3py, harmonic phonons, after a fit of force constants to given forces (56 atoms, 125 q-points): 2.0 min on 16 vCPUs (AMD EPYC).", "phono3py, phonon Boltzmann transport by relaxation times with three-phonon scattering, after a fit of force constants to given forces (56 atoms, 125 q-points): 4.7 min on 16 vCPUs (AMD EPYC).", "Together these used 8.8 vCPU-hours."]}}